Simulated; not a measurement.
{"formula": "RbU(PO4)2", "space_group": "P-3m1", "property": "orbital make-up of the electronic states", "method": {"name": "r²SCAN+U (U = 1 eV on uranium), with Löwdin's projections of the states", "program": "dft", "known_error": "We haven't tested it with a U on an f shell, and without a U another choice of orbitals often changes a share by 10 to 60% of itself, and typically moves a centre by 0.1 eV, or by 0.3 for an early metal's d and 0.7 for a metal's p."}, "notes": ["The DFT code projects the states on free atoms' orbitals, made orthogonal by Löwdin's method, and our own script averages over energy, so counts and shares are approximate.", "A shell's centre is the mean energy of the middle 80% of its filled states, over all its element's atoms, and its marks are the means around their 10% and 90% points. Its count includes its share of the bonds, so a formally empty shell has one too.", "What a shell has below the lowest energy that is counted, as in the 2s bands of N, O and F, is left out, so its count can be short.", "Energies are from the valence-band top, and states are counted down to −12 eV, or −17 for Rb 4p. A shell may have gaps between its marks, so its centre is a mean and needn't be a level. Weight in a distant band can pull a mark far out, and the centre too.", "The U lowers the filled states of the shell that it acts on and raises the empty ones, so these figures depend on its size.", "In reality the 5f states of U are much changed by spin–orbit coupling and by correlation, which are left out, so their figures are only a rough guide.", "The shares of the highest filled and the lowest empty state are means over any states that are degenerate with them. Those within 0.3 eV can differ, since a flatter band nearby can outweigh that state.", "The rest of the states lies in shells that aren't named, such as most elements' outer s, or in no orbital, as between the atoms. Most metals' empty p shells aren't projected on, so their neighbours' counts and shares take in part of that weight.", "The d shell of U is wide enough to take in part of the neighbours' states, so its weight in the filled states can be too high.", "These states are calculated without spin–orbit coupling, which would split Rb 4p.", "The remaining notes are on the crystal's structure and ground state.", "The ground state's moments on uranium are the spins alone, without the orbital moments that spin–orbit coupling brings. The real moments on uranium, and their order, may be quite different, or they may vanish.", "In our tests on UO₂, CeO₂ and CeF₃, the gap in r²SCAN+U was about 1 to 3 eV too narrow (against the measured gaps in Chen and Kaltsoyannis, J. Phys. Chem. C 126, 11426, 2022; Lukens et al., Chemical Science, 2023; and Itoh et al., Journal of Luminescence, 2009).", "With spin–orbit coupling a gap in r²SCAN+U is usually too narrow, so it needn't be nearer the real one than the gap without.", "r²SCAN+U can choose the wrong magnetic order, or give one to a crystal that really has none."], "caution": "The crystal's structure or ground state is in some doubt; see the notes after the results.", "structure": {"cell": {"a": 5.452, "c": 8.292}, "sites": [["Rb", "1a", 0, 0, 0], ["U", "1b", 0, 0, 0.5], ["P", "2d", "1/3", "2/3", 0.271], ["O", "2d", "1/3", "2/3", 0.0931], ["O", "6i", 0.1813, 0.8187, 0.3455]], "relaxed_in": "r²SCAN+U (U = 1 eV on uranium)", "starting_structure": "a calculated one from the Alexandria database"}, "values": {"filled_shells": {"Rb 4p": {"electrons_per_atom": 6.0, "centre_eV": -8.17, "lower_mark_eV": -8.3, "upper_mark_eV": -8.1}, "U 6d": {"electrons_per_atom": 1.6, "centre_eV": -4.43, "lower_mark_eV": -8.1, "upper_mark_eV": -2.0}, "U 5f": {"electrons_per_atom": 2.5, "centre_eV": -1.54, "lower_mark_eV": -5.1, "upper_mark_eV": 0.0}, "P 3p": {"electrons_per_atom": 1.0, "centre_eV": -4.79, "lower_mark_eV": -6.9, "upper_mark_eV": -1.7}, "O 2p": {"electrons_per_atom": 4.9, "centre_eV": -2.67, "lower_mark_eV": -6.1, "upper_mark_eV": -0.4}}, "shares_within_0.3_eV_of_the_valence_band_top_percent": {"O 2p": 65, "U 5f": 32, "P 3p": 1, "the rest": 2}, "shares_within_0.3_eV_of_the_conduction_band_bottom_percent": {"U 5f": 88, "O 2p": 8, "P 3p": 1, "the rest": 4}, "shares_of_the_highest_filled_state_percent": {"U 5f": 99, "O 2p": 1, "the rest": 1}, "shares_of_the_lowest_empty_state_percent": {"U 5f": 86, "O 2p": 5, "the rest": 9}, "other_spins_edge_below_the_valence_band_top_eV": 0.09, "other_spins_edge_above_the_conduction_band_bottom_eV": 0.24, "top_and_bottom_have_opposite_spins": false}, "ground_state": {"method": "r²SCAN+U", "program": "dft", "energy_above_hull_meV_per_atom": 11, "magnetic_order": "ferromagnetic", "kind_of_order_is_decided_in_this_method": false}, "notes_on_the_results": {"notes": ["The highest energy at which Rb 4p holds most of the states is −8.06 eV, with no empty range between that and the next filled states.", "The remaining notes are on the crystal's structure and ground state.", "The magnetic order is undecided, since the lowest states are too close to rank with confidence.", "The gap depends on the order: in r²SCAN+U and on the same k-points, another state, with opposed spins and no net moment, has a gap that is 0.06 eV wider.", "The electrons with a U may settle in several states, and this is the lowest that a search found in this cell."]}, "run_times": {"this_property": ["r²SCAN+U single point with density of states (12 atoms, 108 k-points, 1,008-point k-mesh for the density of states, spin-polarised): 15 s on 16 vCPUs (AMD EPYC)."]}}